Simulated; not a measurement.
{"material": "amorphous SiO₂/largely crystalline HfO₂ with an oxide layer of 75% Ga and 25% Eu", "family": "dipole layers between amorphous silica and largely crystalline hafnia", "design": {"dopant": "Eu", "codopant": "Ga", "share": 75}, "added_cations_1e14_per_cm2": {"Eu": 1.81, "Ga": 5.44}, "method": "Learned potentials made this structure. NEP89 quenched the two films, and PET-MAD relaxed them, and then, with every mass set to 25 u, melted the middle of the stack at 5000 K, held it at 3200 K for 4.5 ps, cooled it to 1400 K in 9 ps and then to 100 K, and relaxed it. r²SCAN in VASP at 420 eV (PAW, Γ point, dipole correction) then relaxed it for up to 12 steps, towards 0.12 eV/Å. Atoms tagged 0 stayed where the potentials put them, and those tagged 2 moved as one body. A threshold shift is the vacuum step of a blank, which is the same stack with a layer of HfO₂, less this stack's. The learned potential is poor for open 4f shells, so it melted Y in place of Eu, and only the DFT relaxation tells the two apart. There Eu is trivalent, with its 4f electrons held in the core, so their levels are left out of the gap. Our DFT code has no PAW file of Eu, Gd or Yb with 4f in the core, so VASP calculated these cells. The undoped ones are our DFT code's.", "check_against_measurements": "This method missed its check: for six elements, differences between mean shifts were 0.32 V off, where 0.25 was allowed and predicting no change gives 0.44. That supports a large change's direction, and not its size. The other quantities are unchecked. No measured shift was compared for Eu. No measured shift was compared for Ga.", "limits": "There is no silicon channel, gate metal or fixed charge, and the layer was put at the interface by hand. The potentials have no explicit long-range electrostatics. PET-MAD's energies favour large dipoles more than r²SCAN's do, so it probably exaggerates differences between layers. The slab's free faces can set its gap. The melt's height is fixed by an assumed volume for each oxide, which the added thickness mostly repeats.", "note": "This is one small glass. Its step scatters from glass to glass by 0.6 to 1.2 V, depending on the layer, so only the mean of many is a prediction. A state's shares are of its weight inside VASP's PAW spheres, and another division would give other shares.", "zero_of_the_shifts": "The blank only adds HfO₂ to HfO₂, which should shift nothing, yet its vacuum step lies 0.26 ± 0.05 V from that of the stack with no layer, for an unknown cause. So the zero of these shifts is unsure by about that much, and those from the blank were mostly more negative than the measured ones. This layer's mean shift is negative from the blank and positive from the stack with no layer, so the calculation doesn't show which way it moves a threshold.", "threshold_shift_of_all_cells_V": {"mean": -0.096, "standard_error": 0.076, "cells": 128, "mean_from_the_stack_with_no_layer": 0.169}, "r2SCAN": {"vacuum_step_hafnia_less_silica_eV": -2.207, "slab_gap_eV": 3.056, "highest_filled_state_shares": {"Si": 0.01, "O": 0.97, "Hf": 0.0, "Ga": 0.01, "Eu": 0.01}, "lowest_empty_state_shares": {"Si": 0.0, "O": 0.14, "Hf": 0.86, "Ga": 0.0, "Eu": 0.0}, "threshold_shift_V": 0.94, "largest_force_left_eV_per_angstrom": 0.27, "dopants": {"Eu": {"effective_coordination_number": 5.92, "oxygen_bond_angstrom": 2.36, "share_of_its_oxygens_on_Si": 0.64, "share_of_its_oxygens_on_Hf": 0.18}, "Ga": {"effective_coordination_number": 4.08, "oxygen_bond_angstrom": 1.881, "share_of_its_oxygens_on_Si": 0.52, "share_of_its_oxygens_on_Hf": 0.48}}, "Si_O_Si_bridges": 39, "oxygens_on_one_Si": 19, "O_O_bonds": 0}, "structure_from_the_learned_potentials": {"cell_angstrom": [10.5, 10.5, 29.0], "elements": "Si O Si O O O O O O Si O O Si O O O Si O O O Si O O O Si O O O O O Si O Si Si Si Si Si Si O O O O O Si Si O O O Si O O Si O Si Si O O Si O Si O O O O Si O O O O O Si O O O O Hf O O O O Hf O O Hf O Hf Hf O O O O O Hf O Hf O Hf O Hf Hf Hf O Hf O Hf O Hf O Hf O O Hf O O Hf O Hf O O O O O O Hf Hf Hf Hf O O O O Hf O O O O O O O O O Hf O O Ga Ga O O O Ga O O O O Ga Ga O Ga O O Eu O Eu O", "tags": "11010110011110111000000011111010111100011100100100101001100110111001000112222112122212121111211211121212221122211211221112111221122222221111221211111111111111111111", "positions_angstrom": [[8.205, 7.11, 14.896], [7.482, 1.697, 10.337], [9.562, 9.841, 6.611], [7.981, 7.588, 13.369], [8.583, 8.67, 6.003], [3.76, 6.111, 15.201], [9.328, 5.234, 12.68], [3.155, 3.699, 8.166], [9.185, 4.072, 5.906], [3.191, 2.077, 15.607], [1.932, 10.337, 10.306], [9.466, 9.602, 12.882], [6.983, 8.334, 9.847], [2.905, 9.26, 7.899], [3.347, 1.05, 16.913], [6.469, 9.824, 10.166], [3.162, 9.778, 9.417], [1.441, 1.63, 7.602], [7.373, 2.01, 6.086], [2.531, 6.176, 7.616], [7.741, 3.559, 6.537], [5.068, 5.57, 7.896], [2.299, 7.861, 5.675], [6.284, 1.317, 8.357], [8.424, 4.371, 13.749], [1.447, 2.868, 9.914], [8.31, 8.119, 10.786], [4.266, 0.479, 9.598], [0.895, 3.009, 12.288], [8.574, 0.166, 7.628], [8.785, 0.093, 14.019], [7.752, 3.458, 8.193], [6.017, 0.901, 9.952], [7.817, 3.195, 9.813], [4.28, 7.056, 10.703], [0.34, 3.601, 10.91], [7.122, 0.737, 7.101], [2.515, 6.272, 5.998], [0.587, 4.054, 7.622], [1.693, 2.4, 15.168], [5.307, 1.728, 11.449], [3.659, 5.712, 9.998], [2.121, 0.061, 5.698], [1.067, 1.28, 6.033], [9.639, 10.237, 17.086], [4.037, 5.784, 5.522], [10.129, 0.573, 5.698], [10.484, 7.479, 12.127], [3.575, 5.255, 8.45], [0.416, 9.106, 7.123], [6.747, 4.193, 10.513], [7.108, 8.424, 6.702], [9.141, 10.052, 15.566], [5.492, 5.781, 6.335], [1.964, 9.177, 6.573], [3.431, 8.342, 10.189], [1.695, 0.548, 12.947], [1.657, 3.068, 8.338], [7.347, 8.009, 8.261], [0.289, 5.876, 12.346], [5.84, 7.284, 10.361], [6.373, 9.893, 6.542], [4.185, 4.064, 12.59], [9.574, 3.734, 14.681], [8.984, 8.209, 12.239], [0.985, 2.749, 5.324], [1.237, 5.369, 5.45], [9.378, 3.419, 10.312], [6.233, 7.219, 6.069], [6.572, 4.59, 6.009], [0.334, 4.105, 6.021], [3.997, 10.087, 12.231], [8.894, 0.891, 18.031], [2.363, 8.135, 21.856], [0.6, 3.201, 23.671], [4.112, 7.021, 22.142], [5.857, 5.614, 21.657], [4.216, 4.035, 20.294], [4.145, 0.863, 19.438], [7.616, 0.394, 23.608], [8.453, 10.218, 19.675], [4.108, 3.205, 23.669], [0.606, 0.392, 23.614], [4.105, 1.77, 22.144], [0.413, 1.419, 19.887], [0.612, 7.018, 22.149], [9.43, 5.759, 19.57], [7.603, 3.204, 23.667], [5.854, 3.109, 18.301], [0.646, 6.938, 19.914], [8.046, 4.23, 19.735], [9.666, 3.468, 17.52], [9.354, 4.354, 23.244], [1.174, 5.366, 16.112], [6.011, 4.578, 19.562], [2.35, 0.358, 21.659], [9.355, 2.679, 19.257], [2.491, 2.732, 18.669], [5.262, 0.255, 13.53], [2.353, 4.353, 23.244], [2.292, 7.495, 18.896], [5.855, 2.886, 21.849], [7.255, 7.528, 18.021], [4.104, 5.645, 23.61], [0.601, 1.768, 22.142], [4.118, 8.453, 23.671], [4.698, 9.399, 19.43], [0.27, 4.167, 19.848], [5.856, 4.355, 23.238], [7.611, 8.454, 23.669], [5.862, 8.138, 21.847], [2.345, 4.289, 19.872], [7.295, 7.782, 16.021], [9.354, 5.614, 21.663], [1.934, 0.749, 18.641], [4.922, 9.294, 14.767], [9.364, 9.606, 23.24], [9.365, 8.136, 21.856], [5.976, 6.093, 18.312], [2.514, 9.439, 19.205], [4.659, 8.612, 17.624], [0.616, 8.451, 23.676], [0.707, 0.053, 17.243], [3.84, 8.129, 15.794], [9.737, 4.89, 16.246], [7.607, 1.77, 22.138], [5.864, 9.603, 23.239], [7.924, 7.065, 20.0], [2.065, 7.731, 16.928], [5.859, 0.361, 21.657], [7.602, 5.646, 23.616], [7.611, 7.021, 22.143], [4.108, 0.394, 23.612], [2.353, 2.882, 21.859], [9.36, 0.361, 21.652], [2.348, 5.61, 21.661], [2.8, 5.526, 18.343], [7.896, 5.48, 14.933], [4.023, 7.519, 20.039], [8.857, 6.173, 17.683], [0.606, 5.643, 23.621], [2.363, 9.603, 23.244], [7.788, 1.543, 20.078], [9.354, 2.888, 21.851], [3.446, 5.543, 13.318], [4.306, 2.272, 18.138], [6.746, 9.326, 19.196], [4.202, 1.648, 14.428], [3.788, 3.438, 16.36], [1.164, 7.09, 15.247], [7.217, 0.134, 13.746], [0.728, 5.196, 10.949], [3.862, 7.008, 12.277], [2.228, 8.364, 14.485], [5.854, 3.517, 11.954], [0.699, 1.869, 13.738], [9.16, 9.0, 18.1], [2.941, 5.017, 16.538], [9.821, 7.033, 15.238], [1.506, 5.85, 13.45], [2.122, 9.054, 12.331], [9.472, 1.486, 13.83], [2.944, 1.529, 11.43], [7.179, 3.562, 13.237]]}, "structure_after_r2SCAN": {"cell_angstrom": [10.5, 10.5, 29.0], "elements": "Si O Si O O O O O O Si O O Si O O O Si O O O Si O O O Si O O O O O Si O Si Si Si Si Si Si O O O O O Si Si O O O Si O O Si O Si Si O O Si O Si O O O O Si O O O O O Si O O O O Hf O O O O Hf O O Hf O Hf Hf O O O O O Hf O Hf O Hf O Hf Hf Hf O Hf O Hf O Hf O Hf O O Hf O O Hf O Hf O O O O O O Hf Hf Hf Hf O O O O Hf O O O O O O O O O Hf O O Ga Ga O O O Ga O O O O Ga Ga O Ga O O Eu O Eu O", "tags": "11010110011110111000000011111010111100011100100100101001100110111001000112222112122212121111211211121212221122211211221112111221122222221111221211111111111111111111", "positions_angstrom": [[8.226, 6.967, 14.864], [7.481, 1.647, 10.327], [9.562, 9.841, 6.611], [8.03, 7.522, 13.358], [8.583, 8.67, 6.003], [3.73, 5.852, 15.099], [9.273, 5.188, 12.553], [3.155, 3.699, 8.166], [9.185, 4.072, 5.906], [3.187, 1.863, 15.535], [1.923, 10.317, 10.307], [9.492, 9.543, 12.751], [6.964, 8.279, 9.832], [2.905, 9.26, 7.899], [3.3, 0.731, 16.763], [6.482, 9.771, 10.164], [3.154, 9.749, 9.425], [1.441, 1.63, 7.602], [7.373, 2.01, 6.086], [2.531, 6.176, 7.616], [7.741, 3.559, 6.537], [5.068, 5.57, 7.896], [2.299, 7.861, 5.675], [6.284, 1.317, 8.357], [8.426, 4.267, 13.615], [1.428, 2.818, 9.904], [8.292, 8.012, 10.749], [4.283, 0.423, 9.595], [0.759, 2.915, 12.268], [8.574, 0.166, 7.628], [8.755, -0.138, 13.991], [7.752, 3.458, 8.193], [6.012, 0.837, 9.946], [7.778, 3.15, 9.792], [4.258, 7.017, 10.701], [0.294, 3.521, 10.867], [7.122, 0.737, 7.101], [2.515, 6.272, 5.998], [0.587, 4.054, 7.622], [1.719, 2.347, 15.133], [5.336, 1.58, 11.467], [3.636, 5.671, 10.005], [2.121, 0.061, 5.698], [1.067, 1.28, 6.033], [9.605, 9.844, 16.912], [4.037, 5.784, 5.522], [10.129, 0.573, 5.698], [10.474, 7.39, 12.057], [3.575, 5.255, 8.45], [0.416, 9.106, 7.123], [6.662, 4.115, 10.477], [7.108, 8.424, 6.702], [9.032, 9.549, 15.432], [5.492, 5.781, 6.335], [1.964, 9.177, 6.573], [3.411, 8.294, 10.18], [1.64, 0.511, 13.008], [1.657, 3.068, 8.338], [7.347, 8.009, 8.261], [0.26, 5.789, 12.263], [5.817, 7.243, 10.352], [6.373, 9.893, 6.542], [4.085, 3.86, 12.497], [9.65, 3.627, 14.462], [8.985, 8.121, 12.178], [0.985, 2.749, 5.324], [1.237, 5.369, 5.45], [9.332, 3.386, 10.284], [6.233, 7.219, 6.069], [6.572, 4.59, 6.009], [0.334, 4.105, 6.021], [3.945, 9.982, 12.216], [8.836, 0.52, 17.805], [2.289, 7.642, 21.655], [0.526, 2.709, 23.47], [4.038, 6.529, 21.942], [5.784, 5.122, 21.456], [4.162, 3.569, 20.04], [4.106, 0.486, 19.356], [7.542, -0.098, 23.407], [8.476, 9.812, 19.491], [4.034, 2.713, 23.468], [0.532, -0.1, 23.413], [4.032, 1.278, 21.943], [0.31, 0.916, 19.677], [0.538, 6.526, 21.948], [9.348, 5.283, 19.37], [7.53, 2.712, 23.466], [5.894, 2.626, 18.18], [0.553, 6.489, 19.765], [7.984, 3.764, 19.573], [9.601, 3.275, 17.412], [9.28, 3.862, 23.043], [1.141, 5.135, 16.032], [5.972, 4.144, 19.373], [2.276, -0.135, 21.458], [9.287, 2.253, 19.044], [2.388, 2.286, 18.537], [5.25, 0.067, 13.478], [2.28, 3.861, 23.043], [2.241, 7.102, 18.837], [5.782, 2.393, 21.648], [7.083, 7.122, 17.921], [4.03, 5.153, 23.409], [0.528, 1.275, 21.941], [4.044, 7.961, 23.47], [4.702, 9.033, 19.346], [0.204, 3.691, 19.723], [5.783, 3.863, 23.037], [7.538, 7.962, 23.468], [5.788, 7.645, 21.646], [2.255, 3.838, 19.708], [7.213, 7.516, 15.97], [9.281, 5.122, 21.462], [1.89, 0.327, 18.438], [4.914, 9.114, 14.721], [9.291, 9.114, 23.039], [9.292, 7.643, 21.654], [5.873, 5.616, 18.079], [2.544, 9.052, 19.013], [4.826, 8.267, 17.536], [0.543, 7.958, 23.475], [0.673, -0.311, 17.025], [3.901, 7.86, 15.709], [9.706, 4.679, 16.111], [7.533, 1.278, 21.937], [5.791, 9.111, 23.038], [7.789, 6.509, 19.845], [2.176, 7.409, 16.884], [5.785, -0.131, 21.456], [7.529, 5.154, 23.415], [7.538, 6.528, 21.942], [4.035, -0.098, 23.411], [2.279, 2.39, 21.658], [9.286, -0.132, 21.452], [2.274, 5.117, 21.46], [2.687, 5.152, 18.259], [7.922, 5.324, 14.831], [3.997, 7.124, 19.881], [8.762, 5.868, 17.544], [0.532, 5.15, 23.42], [2.289, 9.111, 23.043], [7.752, 1.096, 19.895], [9.28, 2.396, 21.65], [3.382, 5.381, 13.205], [4.269, 1.914, 18.066], [6.766, 8.882, 19.162], [4.191, 1.486, 14.332], [3.821, 3.161, 16.373], [1.191, 6.884, 15.21], [7.211, -0.059, 13.628], [0.729, 5.108, 10.885], [3.875, 6.895, 12.278], [2.264, 8.183, 14.491], [5.817, 3.372, 11.919], [0.595, 1.834, 13.771], [9.207, 8.632, 17.986], [2.909, 4.728, 16.43], [9.833, 6.842, 15.225], [1.459, 5.733, 13.381], [1.981, 9.001, 12.321], [9.466, 1.246, 14.199], [2.94, 1.531, 11.498], [7.183, 3.432, 13.154]]}, "run_times": ["melt and quench of 2 cells with the learned potential PET-MAD, 64 runs (164 atoms): 3,142 to 5,667 s each on 4 vCPUs (AMD EPYC).", "r²SCAN relaxation in VASP, 128 runs (164 atoms): 1,102 to 7,473 s each on 16 vCPUs (AMD EPYC, Intel Xeon).", "HSE06 single point in VASP, 4 runs (164 atoms): 1,458 to 1,995 s each on 16 vCPUs (AMD EPYC, Intel Xeon)."]}